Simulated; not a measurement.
{"formula": "Ca4Hf4O11", "space_group": "Pm", "property": "surface energy and band edges", "of": {"face": "(0 1 0)", "termination": "half a plane of Ca2O, with 2 O at 1.58 Å beneath it as cut"}, "method": {"name": "r²SCAN on a slab, with HSE06 for the band edges that are marked so", "program": "dft", "known_error": "In our tests on ten faces, ionisation energies were on average 0.4 eV off in HSE06 and 0.8 in r²SCAN, and up to 1.1 and 1.7 too low (MgO), and seven faces' affinities 0.3 and 0.4 eV off on average, and up to 0.9 and 1.2; the surface energy is untested."}, "notes": ["The band edges are the crystal's own, and leave out the face's states in the gap.", "The cut leaves half of one plane on each side, and a face that ends in a whole plane can have very different values.", "The cut breaks 18.8 Ca–O (2.34 to 2.85 Å) and 3.1 Hf–O (2.07 Å) bonds per nm², for the two new faces together.", "The slab is bare and stoichiometric. A learned potential (PET-OMat) chose its cut and starting positions, from which r²SCAN relaxed it, with its middle held. A reconstruction may have been missed.", "The values leave out spin–orbit coupling."], "caution": "Some of these results are doubtful; see the notes after them.", "structure": {"cell": {"a": 5.575, "b": 7.962, "c": 5.728, "beta": 89.97}, "sites": [["Ca", "1a", 0, 0, 0], ["Ca", "1a", 0.4799, 0, 0.4953], ["Ca", "1b", 0.4967, 0.5, 0.5778], ["Ca", "1b", 0.9656, 0.5, 0.0968], ["Hf", "2c", 0.4896, 0.2503, 0.0442], ["Hf", "2c", 0.989, 0.2503, 0.547], ["O", "1a", 0.5932, 0, 0.0866], ["O", "1a", 0.8892, 0, 0.5868], ["O", "1b", 0.0859, 0.5, 0.5077], ["O", "2c", 0.1902, 0.1968, 0.2475], ["O", "2c", 0.293, 0.1988, 0.7482], ["O", "2c", 0.69, 0.2998, 0.344], ["O", "2c", 0.789, 0.3025, 0.8454]], "relaxed_in": "r²SCAN", "starting_structure": "a calculated one from the Open Quantum Materials Database", "slab": {"atoms": 114, "thickness_A": 23.9, "surface_cell": {"a": 7.99, "b": 8.0, "gamma": 91.6}}}, "values": {"surface_energy_J_per_m2": 1.29, "ionisation_energy_eV": 3.18, "electron_affinity_eV": 2.25, "ionisation_energy_hse06_eV": 3.44, "electron_affinity_hse06_eV": 1.92, "gap_at_face_eV": 0.27, "filled_surface_states_above_valence_top_eV": 0.22, "empty_surface_states_below_conduction_bottom_eV": 0.44, "tensile_surface_stress_averaged_over_directions_N_per_m": 1.1, "outer_atoms_move_out_from_slab_middle_A": {"Ca": {"least": -0.18, "greatest": 0.05}, "O": -0.01}}, "ground_state": {"method": "r²SCAN", "program": "dft", "energy_above_hull_meV_per_atom": 68, "magnetic_order": "none"}, "notes_on_the_results": {"notes": ["Those differ slightly, which adds to the error of any difference between the runs, and can by itself fail a check.", "Another cut of this face gives 1.14 J/m², as the mean of its two sides.", "The remaining notes are on the crystal's structure and ground state.", "At its size, the gap in r²SCAN is typically 20 to 40% too narrow, by our tests, and can be under half the real one."]}, "run_times": {"this_property": ["The learned potential PET-OMat, first guess at the structure, which DFT may not use (19 atoms): 12 s on 4 vCPUs (AMD EPYC).", "The learned potential PET-OMat, screening and relaxations of candidate slabs, 5 runs (at most 128 atoms): from 2.7 min (1 face) to 13 min (13 faces) on 16 vCPUs (AMD EPYC), summing to 28 min.", "r²SCAN single point, 26 runs: from 15 s (19 atoms, 140 k-points) to 6.2 min (114 atoms, 35 k-points, cell with vacuum) on 16 vCPUs (AMD EPYC), summing to 56 min.", "r²SCAN single point, 7 runs: from 32 s (19 atoms, 150 k-points) to 5.5 min (76 atoms, 16 k-points, cell with vacuum) on 4 vCPUs, summing to 20 min.", "r²SCAN relaxation in a fixed cell (38 atoms, 16 k-points, cell with vacuum, 7 steps): 4.7 min on 4 vCPUs (Intel Xeon Platinum 8124M).", "r²SCAN relaxation in a fixed cell, 3 runs (cell with vacuum): from 73 s (76 atoms, 9 k-points, 10 steps) to 3.0 min (114 atoms, 9 k-points, 8 steps) on 16 vCPUs, summing to 5.5 min.", "r²SCAN single point with band energies, 2 runs (cell with vacuum): 2.6 min (57 atoms, 30 k-points, bands at 38 k-points) and 6.0 min (114 atoms, 16 k-points, bands at 20 k-points) on 16 vCPUs (AMD EPYC).", "r²SCAN single point with band energies, 2 runs (19 atoms, bands at 1 k-point): 23 s (64 k-points) and 27 s (84 k-points) on 4 vCPUs (AMD EPYC).", "HSE06 single point (19 atoms, 64 k-points): 50 s on 16 vCPUs (AMD EPYC).", "HSE06 single point, 2 runs (9 k-points, cell with vacuum): 82 s (38 atoms) and 9.1 min (76 atoms) on 16 vCPUs (AMD EPYC).", "r²SCAN single point, 2 runs (95 atoms, cell with vacuum): 7.6 min (16 k-points) and 18 min (49 k-points) on 16 vCPUs (AMD EPYC).", "Together these used 38 vCPU-hours.", "These runs were for 10 cuts of its faces together."]}}